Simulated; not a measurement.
{"formula": "La6RuRh2Ir", "space_group": "R3", "property": "Mössbauer parameters", "of": {"nucleus": "99Ru"}, "method": {"name": "r²SCAN", "program": "dft", "known_error": "In our tests its isomer shifts missed 11 measured ones by 0.06 mm/s on average, of a range of 1.9."}, "notes": ["The parameters are for atoms at rest. Velocities are for the γ ray of 89.4 keV. The coupling is eQVzz, for the excited level's tabulated quadrupole moment Q of +231 mb (Stone, IAEA, INDC(NDS)-0833, 2021).", "The isomer shift is against Ru metal, from the density at the nucleus by a straight line that is fitted to the measured shifts of 11 sites. Four of those are complex ions, which we calculated in salts of our own choice. We haven't compared this nucleus's calculated couplings with measured ones.", "Spin–orbit coupling is left out, which can move the gradients at and beside Ir. In our tests it moved some heavy elements' by next to nothing, and Bi's in Bi₂Se₃ by over half."], "structure": {"cell": {"a": 7.193, "c": 19.648}, "sites": [["La", "9b", 0.0039, 0.669, 0], ["La", "9b", 0.0037, 0.3384, 0.1657], ["Ru", "3a", 0, 0, 0.4118], ["Rh", "3a", 0, 0, 0.2512], ["Rh", "3a", 0, 0, 0.7526], ["Ir", "3a", 0, 0, 0.9142]], "relaxed_in": "r²SCAN", "starting_structure": "a calculated one from the Alexandria database"}, "values": {"sites": {"Ru": {"isomer_shift_mm_per_s": 0.17, "quadrupole_coupling_mm_per_s": -0.4, "Vzz_1e21_V_per_m2": -5.22, "asymmetry": 0, "Vzz_axis": "along c (towards a neighbouring Rh)"}}}, "ground_state": {"method": "r²SCAN", "program": "dft", "energy_above_hull_meV_per_atom": 41, "magnetic_order": "none"}, "notes_on_the_results": {"notes": ["By Löwdin's projections, Ru's d orbitals hold 7.61 electrons, and dxy + dx²−y² − (dxz + dyz)/2 − dz² is +0.05, with z along the axis of Vzz. These counts move charge from anions to cations, so they compare only between sites with like neighbours, and to about 0.03 electron. A positive imbalance makes Vzz more positive, but uneven p orbitals, which aren't counted, often outweigh it."]}, "run_times": {"this_property": ["r²SCAN single point with electric field gradients, 2 runs (10 atoms): 28 s (9×9×9 k-mesh) and 54 s (12×12×12 k-mesh) on 16 vCPUs (AMD EPYC).", "r²SCAN single point (10 atoms, 7×7×7 k-mesh): 22 s on 16 vCPUs (AMD EPYC).", "Together these used 28 vCPU-minutes."]}}